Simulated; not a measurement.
{"formula": "Zr4Au3In", "space_group": "P4/mmm", "property": "magnetic moments under pressure", "method": {"name": "r²SCAN, from cells of slightly less and more volume with the shape and atoms relaxed, at 0 K", "program": "dft", "known_error": "In our tests of r²SCAN on three strongly magnetic metals, the net moment's fall with pressure was within 12% of the measured one in two of them, but three times too small in YFe₂, and in 29 crystals whose d ln m/d ln V was 1 or more, another meta-GGA found no magnetic order in half, and typically differed by a factor of two in the rest."}, "notes": ["The values leave out spin–orbit coupling."], "caution": "The crystal's structure or ground state is in some doubt; see the notes after the results.", "values": {"log_moment_slope_with_log_volume": 4.98, "hydrostatic_bulk_modulus_GPa": 115}, "structure": {"cell": {"a": 4.411, "c": 8.311}, "sites": [["Zr", "4i", 0, 0.5, 0.2426], ["Au", "1a", 0, 0, 0], ["Au", "1b", 0, 0, 0.5], ["Au", "1c", 0.5, 0.5, 0], ["In", "1d", 0.5, 0.5, 0.5]], "relaxed_in": "r²SCAN", "starting_structure": "a calculated one from the Alexandria database"}, "ground_state": {"method": "r²SCAN", "program": "dft", "energy_above_hull_meV_per_atom": 59, "magnetic_order": "antiferromagnetic"}, "notes_on_the_results": {"notes": ["With 2% less and more volume (steps of 0.02 in ln V), and the shape and atoms relaxed, in the same magnetic order, the pressure changes by +2.39 and −2.21 GPa, which is a bulk modulus of 115 GPa. Each 1% of volume changes a by 0.45% and c by 0.11%.", "The integral of the spin density's size, which is 0.33 μB per atom, changes by −10.08% when squeezed and by +9.83% when stretched, so d ln m/d ln V is 4.98.", "The remaining notes are on the crystal's structure and ground state.", "DFT often gives a metal weak moments that the real one lacks, so this one's may not be real."]}, "run_times": {"this_property": ["r²SCAN relaxation in a fixed cell, 7 runs (8 atoms, 512 k-points, spin-polarised): from 16 s (1 step) to 2.0 min (3 steps) on 16 vCPUs, summing to 4.8 min."]}}